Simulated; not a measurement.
{"formula": "LuFe2", "space_group": "Fd-3m", "property": "relaxed structure and ground state", "method": {"name": "PBE", "program": "dft", "in_general": "The crystal is relaxed with density functional theory in a plane-wave PAW code, using PBE, a GGA functional, with spin. DFT starts from a learned potential's guess (PET-MAD or PET-OMat) where that lies near the starting structure, and from the starting structure too where the guess goes far. A few collinear magnetic orders are tried wherever a moment survives, and the relaxation keeps the starting symmetry unless such an order lowers it. All this is at 0 K, for perfectly ordered crystals, without zero-point energy, spin–orbit coupling, a Hubbard U or long-range dispersion forces."}, "values": {"volume_Å3_per_atom": 15.17, "density_g_per_cm3": 10.46, "formation_energy_eV_per_atom": -0.158, "band_gap_eV": 0.0, "magnetic_order": "ferromagnetic", "net_spin_moment_μB_per_formula_unit": 3.04, "largest_atomic_spin_moment_μB": 1.83}, "structure": {"origin_choice": 2, "cell": {"a": 7.141}, "sites": [["Lu", "8a", 0.125, 0.125, 0.125], ["Fe", "16d", 0.5, 0.5, 0.5]], "relaxed_in": "PBE", "starting_structure": "a calculated one from the Materials Project", "before_relaxation": {"space_group": "Fd-3m", "origin_choice": 2, "cell": {"a": 7.204}, "sites": [["Lu", "8a", 0.125, 0.125, 0.125], ["Fe", "16d", 0.5, 0.5, 0.5]]}}, "notes_on_the_results": {"notes": ["Relaxed LuFe₂: space group Fd-3m, 6 atoms in the primitive cell, 15.17 Å³ per atom, 10.46 g/cm³", "Neighbours: Lu has 12 Fe at 2.96 Å and 4 Lu at 3.09 Å. Fe has 6 Fe at 2.52 Å and 6 Lu at 2.96 Å [icosahedron].", "Formation energy: −0.158 eV per atom, from hcp Lu (space group P6_3/mmc) and ferromagnetic bcc Fe (space group Im-3m).", "Magnetism: ferromagnetic, with a net moment of 3.04 μB per formula unit (μ₀M = 0.778 T). The moments within atomic spheres, whose radii are about 0.4 of each atom's shortest bond and so grow with it, are Lu −0.26, Fe 1.83 μB. The opposed moments on Lu are too small to count in the order's name, and over 0.5 μB they would make it ferrimagnetic.", "This is the lowest state found from 11 collinear starts. On the structure relaxed from parallel spins, rougher runs with fewer k-points give the states these energies in meV per Fe, by the share of Fe–Fe pairs that are opposed: parallel, 0; 1/4 at 2.52 Å and half at 4.37 Å, +86; 1/3 at 2.52 Å and 2/3 at 4.37 Å, +103; 2/3 at 2.52 Å and 2/3 at 4.37 Å (1.3 μB on Fe), +167. With each relaxed and with the full k-points, the best other state lies 82 meV per Fe higher. The list leaves out further states, from +192 up.", "Band gap (PBE): none, so it is a metal. The density of states at the Fermi level, averaged over about 0.1 eV, is 0.96 per eV per atom. Its spin polarisation is 28%, in favour of the majority spin."]}, "run_times": {"this_calculation": ["PBE single point, 14 runs: from 3 s (6 atoms, 5×5×5 k-mesh, spin-polarised) to 47 s (12 atoms, 500 k-points, spin-polarised) on 4 vCPUs, summing to 3.9 min.", "PBE relaxation (6 atoms, 432 k-points, spin-polarised, 5 steps): 7 s on 4 vCPUs (AMD EPYC).", "PBE relaxation (12 atoms, 242 k-points, spin-polarised, 7 steps): 18 s on 16 vCPUs (AMD EPYC).", "PBE single point, 4 runs (6 atoms, spin-polarised, light settings): from 5 s to 28 s (both of those: 7×7×7 k-mesh) on 4 vCPUs, summing to 62 s.", "PBE single point with band energies (6 atoms, 1,024 k-points, bands at 96 k-points, spin-polarised): 10 s on 4 vCPUs (AMD EPYC).", "Together these used 26 vCPU-minutes."]}}